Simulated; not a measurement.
{"formula": "Pb5Zr4TiO15", "space_group": "Cm", "property": "point defect", "of": {"defect": "O vacancy", "site": ["O", "4b", 0.1637, 0.2364, 0.1196]}, "method": {"name": "HSE06 supercell at one k-point, with the atoms held where r²SCAN left them after a search in PBEsol, and corrected for its size", "program": "VASP 6.6.1, with our DFT code for the band gap and the permittivities, and pydefect 0.10.1 for the correction", "known_error": "Seven anion vacancies' levels were 0.5 eV from measured ones on average."}, "notes": ["In such a compound of Pb and Ti, HSE06's gap may be too wide as well as too narrow, and the levels' depths err with it.", "The remaining notes are on the crystal's structure and ground state.", "In a wide-gap oxide of Ti, V, Nb, Ta, Mo or W, the gap in r²SCAN is typically 0 to 15% below the measured edge of absorption, by our tests.", "With spin–orbit coupling a gap in r²SCAN is usually too narrow, so it needn't be nearer the real one than the gap without."], "caution": "Some of these results are doubtful; see the notes after them.", "values": {"host_band_gap_eV": 3.99, "stable_charges": [2, 0], "further_charges_may_be_stable": true, "transition_levels": [{"charges": "+2/0", "above_valence_band_eV": 3.01, "below_conduction_band_eV": 0.99}]}, "structure": {"cell": {"a": 5.959, "b": 5.865, "c": 20.567, "beta": 90.74}, "sites": [["Pb", "2a", 0, 0, 0], ["Pb", "2a", 0.0004, 0, 0.204], ["Pb", "2a", -0.0019, 0, 0.7963], ["Pb", "2a", -0.0017, 0, 0.408], ["Pb", "2a", 0.9945, 0, 0.5936], ["Zr", "2a", 0.4425, 0, 0.704], ["Zr", "2a", 0.4457, 0, 0.315], ["Zr", "2a", 0.4443, 0, 0.9077], ["Zr", "2a", 0.4455, 0, 0.1115], ["Ti", "2a", 0.468, 0, 0.5099], ["O", "2a", 0.3956, 0, 0.6049], ["O", "2a", 0.4003, 0, 0.0126], ["O", "2a", 0.4, 0, 0.421], ["O", "2a", 0.3993, 0, 0.8088], ["O", "2a", 0.402, 0, 0.2165], ["O", "4b", 0.1554, 0.2525, 0.5147], ["O", "4b", 0.1613, 0.2368, 0.7122], ["O", "4b", 0.1637, 0.2364, 0.1196], ["O", "4b", 0.1655, 0.2375, 0.3231], ["O", "4b", 0.1624, 0.2363, 0.9157]], "relaxed_in": "r²SCAN", "starting_structure": "a calculated one from the Materials Project"}, "ground_state": {"method": "r²SCAN", "program": "our DFT code", "energy_above_hull_meV_per_atom": 34, "magnetic_order": "none"}, "notes_on_the_results": {"notes": ["Charges from +2 to 0 were calculated, in a supercell of 125 atoms whose images lie 9.3 Å apart. There, at one mean-value k-point, away from Γ, VASP relaxed eight defect structures with PBEsol, and then, with r²SCAN, the best at each charge that the defect held. A relaxation stops, often at its first step in the second functional, once it is predicted to gain under 4 meV more in the first or 8 meV in the second, and that gain is counted. One that runs out of steps may have up to 50 meV left. The size correction (after Kumagai and Oba) uses a static permittivity of 22 to 62 by axis. Of three sites it is on the one that is lowest at a charge of +2, by 0.02 and 0.03 eV in PBEsol. Its other charges were started only there, and on another site its levels may differ. Of the ten sites that O has, only three were calculated.", "VASP then ran HSE06 on three of the defect's structures and on the perfect cell, with the atoms held. Those are the states that were stable in r²SCAN or might become so, and the hybrid hasn't tested any other charge. The valence-band top is the perfect cell's highest level, moved by r²SCAN's step from its k-point to the true top, and the gap of 4.0 eV is HSE06's by our DFT code. These values leave out spin–orbit coupling, which narrows the ground state's gap by 0.20 eV.", "As the Fermi level rises through the gap, the defect's charge goes from +2 to 0. (+2/0) lies 3.01 eV above the valence-band top and 0.99 eV below the conduction-band bottom. It takes more than one electron at once (negative U), and there the charge +1 lies 0.12 eV higher. No negative state was found to be stable in the gap.", "Counting from the valence-band top, the study from r²SCAN's energies, in the same gap, has (+2/0) at 3.00 eV.", "At a charge of +2, its 2 nearest Zr (at first 2.03 to 2.19 Å away) move about 0.2 Å outwards, and its nearest Pb (at first 2.43 Å away) moves about 0.4 Å outwards. At a charge of 0, its 2 nearest Zr (at first 2.03 to 2.19 Å away) move about 0.15 Å outwards, and its nearest Pb (at first 2.43 Å away) moves about 0.3 Å inwards.", "No run was made at a negative charge, since the search stops where PBEsol shows no level of the defect's own for more electrons, so such a state isn't ruled out."]}, "run_times": {"this_property": ["Our DFT code, r²SCAN single point (25 atoms, 32 k-points): 38 s on 4 vCPUs (Intel Xeon Platinum 8259CL).", "Our DFT code, HSE06 single point with band energies (25 atoms, 25 k-points, bands at 4 k-points): 3.2 min on 16 vCPUs (AMD EPYC).", "Our DFT code, r²SCAN single point with band energies (25 atoms, 50 k-points, bands at 4 k-points): 32 s on 4 vCPUs (Intel Xeon 6975P-C).", "Our DFT code, r²SCAN DFPT Γ-point phonons, permittivity and Born charges with their ground state (25 atoms, 32 k-points, further k-points of its own for the field's response): 6.8 min on 4 vCPUs (Intel Xeon 6975P-C).", "pydefect, finite-size charge corrections, 10 runs: 3 to 4 s each on 4 vCPUs (AMD EPYC), summing to 38 s.", "Its runs, timed or not, include those on the perfect crystal, and the semilocal search for the defect's structures."]}}